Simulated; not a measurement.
{"material": "amorphous Si₃N₄", "defect": "Bi in place of Si", "method": "These results are calculated by density functional theory, in the hybrid HSE06 unless a key names another functional. The film is modelled by 6 periodic cells, with no surface, which were chosen from 32 for a low energy, a wide gap and few dangling bonds. First learned NEP potentials quenched them from the melt at about 20 K/ps and a chosen density, with springs against gas molecules, and the learned PET-MAD-S 1.6 annealed those. r²SCAN then aged each by keeping whichever of over 100 local disturbances lowered it, and r²SCAN+rVV10 relaxed it to zero stress. Plain r²SCAN then relaxed its atoms once more. Each site is a random Si atom of a cell. The film only relaxes about the defect, and isn't melted or annealed with it, so an impurity that was there during growth may be bonded otherwise. Our plane-wave PAW DFT code relaxed each charge at fixed volume and spin, first in r²SCAN (500 eV) from distorted starts and from the neighbouring charges' structures, and then in HSE06 (450 eV) from the best of those, at Γ. Spin–orbit coupling and zero-point motion are left out. Charged cells have Kumagai and Oba's correction, and vertical levels that of Gake et al., both in our own code, with the film's dielectric constants from perturbation theory in r²SCAN, at Γ in one to three of its cells.", "known_error": "In our tests, mostly on vacancies, H and main-group guests in oxides and nitrides, a site's thermodynamic level in HSE06 moved by 0.05 eV in VASP at the same structures (root mean square), by 0.2 in a cell four times as large, and by 0.2 with 60% more starts, which moved a mean of six sites by 0.1. Most hardly moved, and a few by 1 eV or more. Those starts moved HSE06's vertical levels by 0.4 eV, and formation energies in both HSE06 and r²SCAN by 0.2, apart from two sites in Si₃N₄. Where we compared them, HSE06's gaps of such cells lay from about 1.5 eV under measured ones (SiO₂ and AlN) to about 1 over (Nb₂O₅), so whether a level near an edge is in a real film's gap isn't settled.", "check_against_measurements": "We found no measured level of an identified defect in an amorphous nitride. In HSE06, eleven vertical levels in amorphous oxides were 0.9 eV from measured absorption, photoemission and detrapping energies (root mean square), which misses our bar of 0.6, though an absorption also has the attraction that these leave out. The error in a change was 1.2 eV, against 2.1 for predicting none. HSE06's thermodynamic levels in two silicate glasses failed against redox potentials in melts: under 80% of pairs were in order, and changes were worse than predicting none. A melt compensates each charge and these cells don't, and the errors follow the defect's charge, by about 1 eV for each unit.", "definitions": "A level is the Fermi level at which two relaxed charges are equal in energy, whatever barrier lies between them. A vertical level keeps the atoms of its first charge, and has no attraction between electron and hole. Each method's edges are its own highest filled and lowest empty levels of the same cell with nothing added. They can be tail states, and they and the film's own traps can lie on the miscoordinated atoms that a fast quench leaves. U is the level at which a charge gains an electron less that at which it loses one. It is given only at sites where every carrier is on or beside the defect, and the spin on the Bi changes in both steps with no bond between anions made or broken, so its mean needn't be the difference of the mean levels. A carrier counts as spread if under about half of it lies in a sphere of 15 atoms' volume. So small a cell can't hold a shallow, hydrogen-like state. A state with no unpaired electron is spin-restricted. Each method has its own state of each charge, which is the lowest that it found, except that one with a spread carrier has to be 0.7 eV lower to count, and one with a carrier trapped elsewhere 0.5 eV. Charges that weren't tried can be lower, as the film itself can trap further carriers. A bond is any contact within 0.45 Å of the covalent radii's sum that no third atom bridges at over 80°. Formation energies have the Fermi level at the method's own valence edge, and exchange atoms with rhombohedral Bi and Si. They leave out what the glass itself gained, where undoing the defect shows a gain. If the Bi held all the change, its formal valence would be the charge plus 4. An atom's spin or share is that in its Voronoi cell.", "charges_tried": ["+1", "0", "−1", "−2"], "site": "3 of 6", "place_angstrom": [3.51, 10.14, 10.1], "bonds_of_the_Si_that_was_there_in_r2scan": "N at 1.68, N at 1.69, N at 1.71, N at 1.81 Å", "the_host_cells_atoms_by_number_of_bonds_in_r2scan": {"N": {"2": 2, "3": 58, "4": 4}, "Si": {"4": 46, "5": 2}}, "structure_before_relaxing_made_from_the_r2scan_host": {"lattice_angstrom": [[10.363, -0.041, -0.136], [-0.044, 10.863, -0.003], [-0.137, -0.004, 10.615]], "positions_angstrom": {"N1": [3.04, 2.51, 8.43], "N2": [-0.09, 9.05, 1.24], "N3": [1.96, 9.87, 6.26], "N4": [-0.07, 11.38, 4.75], "N5": [0.28, 3.41, 8.57], "N6": [6.81, 1.57, 6.49], "N7": [0.49, 6.35, 8.91], "N8": [5.92, 7.85, 3.99], "N9": [4.31, 0.57, 6.84], "N10": [3.05, 3.86, 4.14], "N11": [4.93, 1.54, 4.39], "N12": [10.06, 4.34, 0.41], "N13": [9.51, 6.53, 1.94], "N14": [2.11, 1.58, 4.83], "N15": [7.26, 5.48, 0.38], "N16": [8.99, 7.84, 4.51], "N17": [4.69, 0.67, 9.92], "N18": [4.78, 9.0, 10.05], "N19": [0.64, 0.8, 7.42], "N20": [9.69, 5.72, 6.24], "N21": [2.15, 7.24, 5.91], "N22": [6.83, 2.34, 9.8], "N23": [4.6, 6.34, 0.4], "N24": [0.63, 3.12, 2.92], "N25": [9.13, 1.8, 0.97], "N26": [2.05, 4.66, 6.71], "N27": [8.69, 7.51, 9.84], "N28": [7.23, 5.23, 6.66], "N29": [8.1, 3.93, 2.38], "N30": [4.66, 8.51, 6.81], "N31": [4.69, 3.41, 6.43], "N32": [3.4, 6.92, 8.5], "N33": [0.88, 5.75, 4.14], "N34": [4.54, 5.79, 5.53], "N35": [4.69, 3.61, 0.44], "N36": [1.81, 2.39, 0.62], "N37": [10.05, 8.76, 7.19], "N38": [7.55, 8.2, 1.79], "N39": [2.55, 10.18, 0.77], "N40": [6.65, 3.65, 4.76], "N41": [8.69, -0.62, 2.88], "N42": [6.31, 1.79, 1.8], "N43": [3.6, 1.41, 2.37], "N44": [8.1, 1.71, 3.92], "N45": [7.56, 7.81, 6.54], "N46": [8.73, 0.95, 8.56], "N47": [0.87, 8.62, 3.64], "N48": [9.04, 2.95, 6.47], "N49": [3.75, 7.38, 2.89], "N50": [0.96, 0.48, 2.42], "N51": [7.62, 5.99, 4.08], "N52": [3.59, 9.48, 4.52], "N53": [2.67, 10.45, 8.66], "N54": [5.63, 10.14, 2.57], "N55": [8.56, 5.0, 8.76], "N56": [6.17, 7.05, 8.76], "N57": [2.23, 7.42, 0.35], "N58": [7.39, 10.55, 0.2], "N59": [5.56, 5.2, 2.7], "N60": [2.22, 4.71, 9.71], "N61": [8.18, 10.38, 5.86], "N62": [0.71, 9.08, 9.41], "N63": [2.53, 4.99, 1.76], "N64": [6.62, 9.94, 8.14], "Si65": [9.86, 1.98, 7.73], "Si66": [7.54, 6.21, 9.46], "Si67": [3.42, 2.16, 3.93], "Si68": [7.61, 0.29, 7.33], "Si69": [-0.07, 7.1, 3.56], "Si70": [3.61, 1.02, 8.36], "Si71": [1.25, 0.56, 5.87], "Si72": [4.93, 6.43, 3.76], "Si73": [6.28, 8.32, 7.52], "Si74": [5.98, 10.22, 9.72], "Si75": [1.0, 5.84, 5.91], "Si76": [5.22, 0.94, 2.8], "Si77": [3.81, 9.92, 6.21], "Si78": [7.52, 7.58, 3.44], "Si79": [2.05, 8.69, 4.9], "Si80": [8.7, 0.21, 4.36], "Si81": [7.75, 2.52, 5.39], "Si82": [1.98, 3.71, 8.28], "Si83": [2.07, 6.41, 9.5], "Si84": [8.74, 4.54, 7.14], "Si85": [10.15, 4.77, 9.37], "Si86": [2.92, 3.82, 0.46], "Si87": [9.01, 7.86, 0.9], "Si88": [2.27, 0.89, 1.43], "Si89": [0.0, 9.91, 2.71], "Si90": [6.99, 4.6, 3.44], "Si91": [5.61, 5.08, 0.93], "Si92": [0.8, 1.6, 3.7], "Si93": [5.21, 1.77, 6.05], "Si94": [1.71, 4.5, 3.22], "Si95": [7.26, 9.9, 1.81], "Si96": [1.07, 9.98, 7.97], "Si97": [3.63, 7.11, 6.8], "Si98": [0.2, 2.86, 1.2], "Si99": [5.88, 4.57, 6.0], "Si100": [3.42, 4.32, 5.73], "Si101": [7.94, 2.22, 2.23], "Si102": [5.66, 2.2, 0.15], "Si103": [3.22, 6.58, 1.46], "Si104": [8.75, 5.05, 1.27], "Si105": [8.83, 8.81, 6.04], "Si106": [4.71, 7.31, 9.63], "Si107": [1.38, 8.93, 0.37], "Si108": [10.0, 7.84, 8.69], "Si109": [8.15, 6.4, 5.68], "Si110": [8.03, 1.26, 10.16], "Si111": [4.7, 8.87, 3.36], "Bi112": [3.51, 10.14, 10.1]}}, "gap_in_hse06_ev": 4.19, "gap_in_r2scan_ev": 3.3, "levels": [{"charges": "+1/0", "above_valence_edge_in_hse06_ev": 1.08, "below_conduction_edge_in_hse06_ev": 3.11, "above_valence_edge_in_r2scan_ev": 0.38}, {"charges": "0/−1", "above_valence_edge_in_hse06_ev": 1.57, "below_conduction_edge_in_hse06_ev": 2.62, "above_valence_edge_in_r2scan_ev": 0.99}, {"charges": "−1/−2", "above_valence_edge_in_hse06_ev": 3.32, "below_conduction_edge_in_hse06_ev": 0.86, "above_valence_edge_in_r2scan_ev": 2.67, "notes_on_hse06": ["Here a carrier lies mainly on the film's atoms beyond the defect's first neighbours at charge −2, in a trap that the film has anyway or that the defect made."]}], "vertical_levels": [{"from_charge": "+1", "to_charge": "0", "above_valence_edge_in_hse06_ev": 2.23, "below_conduction_edge_in_hse06_ev": 1.95}, {"from_charge": "0", "to_charge": "+1", "above_valence_edge_in_hse06_ev": 0.14, "below_conduction_edge_in_hse06_ev": 4.05}, {"from_charge": "0", "to_charge": "−1", "above_valence_edge_in_hse06_ev": 2.34, "below_conduction_edge_in_hse06_ev": 1.84}, {"from_charge": "−1", "to_charge": "0", "above_valence_edge_in_hse06_ev": 0.85, "below_conduction_edge_in_hse06_ev": 3.33}], "u_by_charge_in_hse06_ev": {"0": 0.49}, "states_in_hse06": [{"charge": "+1", "unpaired_electrons": 0, "lowest_of_the_charges_tried_at_fermi_levels": "below 1.08 eV", "formation_energy_in_r2scan_ev": 8.29, "correction_included_in_hse06_ev": 0.46, "bonds_of_the_added_Bi": "N at 1.99, N at 2.00, N at 2.00, N at 2.19 Å", "other_minima": [{"uncorrected_energy_over_this_in_hse06_ev": 0.25, "unpaired_electrons": 2, "carriers": "some trapped elsewhere in the film"}], "unpaired_electrons_tried_in_either_method": [0, 2], "starts": {"HSE06": 2, "r²SCAN": 15}, "largest_force_ev_per_angstrom": 0.024, "relaxed_positions_of_atoms_that_moved_over_0.15_angstrom": {"N17": [4.82, 0.66, 9.84], "N18": [5.18, 8.78, 10.07], "N39": [2.27, 10.14, 1.05], "N50": [0.83, 0.55, 2.44], "N56": [6.21, 6.91, 8.64], "Si74": [6.13, 10.22, 9.67], "Si106": [4.82, 7.15, 9.57], "Si107": [1.2, 8.9, 0.44], "Bi112": [3.48, 9.81, 10.24]}}, {"charge": "0", "unpaired_electrons": 1, "carriers": "on or beside the defect", "lowest_of_the_charges_tried_at_fermi_levels": "above 1.08 eV and below 1.57 eV", "formation_energy_in_r2scan_ev": 8.67, "bonds_of_the_added_Bi": "N at 2.08, N at 2.08, N at 2.14, N at 2.42 Å", "atoms_with_most_spin": [{"atom": "N53", "spin": 0.35, "from_the_added_atom_angstrom": 2.1, "bonds": "Si at 1.70, Si at 1.77, Bi at 2.08 Å"}, {"atom": "N18", "spin": 0.25, "from_the_added_atom_angstrom": 2.1, "bonds": "Si at 1.72, Si at 1.73, Bi at 2.14 Å"}, {"atom": "Bi112", "spin": 0.17}], "unpaired_electrons_tried_in_either_method": [1], "starts": {"HSE06": 1, "r²SCAN": 12}, "largest_force_ev_per_angstrom": 0.041, "relaxed_positions_of_atoms_that_moved_over_0.15_angstrom": {"N1": [3.21, 2.68, 8.47], "N4": [-0.04, 11.17, 4.59], "N18": [5.25, 8.77, 10.18], "N19": [0.45, 0.82, 7.24], "N39": [2.44, 10.1, 0.93], "N53": [2.26, 10.97, 8.66], "N56": [6.23, 6.9, 8.65], "Si96": [0.87, 10.1, 7.97], "Si106": [4.89, 7.17, 9.64], "Si107": [1.25, 8.93, 0.49], "Bi112": [3.31, 9.58, 9.79]}}, {"charge": "−1", "unpaired_electrons": 0, "carriers": "on or beside the defect", "lowest_of_the_charges_tried_at_fermi_levels": "above 1.57 eV and below 3.32 eV", "formation_energy_in_r2scan_ev": 9.67, "correction_included_in_hse06_ev": -0.04, "bonds_of_the_added_Bi": "N at 2.12, N at 2.15, N at 2.25, N at 2.56, N at 2.61 Å", "unpaired_electrons_tried_in_either_method": [0, 2], "starts": {"HSE06": 1, "r²SCAN": 20}, "largest_force_ev_per_angstrom": 0.017, "relaxed_positions_of_atoms_that_moved_over_0.15_angstrom": {"N1": [3.28, 2.77, 8.5], "N4": [-0.04, 11.12, 4.53], "N17": [4.79, 0.71, 9.79], "N18": [5.25, 8.79, 10.2], "N19": [0.36, 0.84, 7.15], "N22": [6.91, 2.49, 9.92], "N32": [3.51, 6.82, 8.54], "N37": [9.97, 8.86, 7.27], "N53": [2.15, 11.11, 8.72], "N56": [6.25, 6.9, 8.66], "N60": [2.07, 4.73, 9.76], "Si70": [3.57, 1.18, 8.48], "Si96": [0.82, 10.22, 8.03], "Si106": [4.92, 7.2, 9.67], "Si107": [1.27, 8.94, 0.51], "Bi112": [3.21, 9.48, 9.57]}}, {"charge": "−2", "unpaired_electrons": 1, "carriers": "some trapped elsewhere in the film", "lowest_of_the_charges_tried_at_fermi_levels": "above 3.32 eV", "formation_energy_in_r2scan_ev": 12.34, "correction_included_in_hse06_ev": 0.25, "bonds_of_the_added_Bi": "N at 2.14, N at 2.14, N at 2.29, N at 2.49, N at 2.59 Å", "atoms_with_most_spin": [{"atom": "Si97", "spin": 0.52, "from_the_added_atom_angstrom": 3.6, "bonds": "N at 1.74, N at 1.79, N at 1.80 Å"}, {"atom": "N34", "spin": 0.13, "from_the_added_atom_angstrom": 6.1, "bonds": "Si at 1.72, Si at 1.75, Si at 1.79 Å"}], "other_minima": [{"uncorrected_energy_over_this_in_hse06_ev": 0.58, "unpaired_electrons": 1, "carriers": "on or beside the defect"}], "unpaired_electrons_tried_in_either_method": [1], "starts": {"HSE06": 3, "r²SCAN": 19}, "largest_force_ev_per_angstrom": 0.031, "relaxed_positions_of_atoms_that_moved_over_0.15_angstrom": {"N1": [3.28, 2.8, 8.51], "N4": [-0.04, 11.08, 4.53], "N17": [4.78, 0.71, 9.8], "N18": [5.31, 8.81, 10.29], "N19": [0.35, 0.83, 7.14], "N22": [6.9, 2.48, 9.92], "N32": [3.39, 7.08, 8.76], "N34": [4.69, 5.63, 5.2], "N37": [9.96, 8.86, 7.29], "N39": [2.46, 10.11, 0.91], "N53": [2.13, 11.14, 8.72], "N56": [6.2, 6.91, 8.67], "N57": [2.11, 7.4, 0.5], "Si70": [3.55, 1.21, 8.46], "Si71": [1.2, 0.46, 5.77], "Si96": [0.84, 10.21, 8.03], "Si97": [3.59, 7.08, 7.04], "Si106": [4.9, 7.26, 9.75], "Si107": [1.27, 8.95, 0.53], "Bi112": [3.25, 9.58, 9.67]}}]}